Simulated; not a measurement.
{"property": "migration barrier of a dopant or an impurity", "host": "ZnS", "host_structure": "zinc-blende", "guest": "F", "defect": "interstitial F", "charge": -1, "unpaired_electrons": 0, "choice_of_charge": "A rough first look in r²SCAN tried the charges +1 and −1. This one was taken as the lowest of those over part of the gap. It needn't be the stable one at a given Fermi level.", "definition": "The highest point of the lowest path that was found on which the guest can travel without end in at least one direction, counted from the defect's lowest form (a form is a relaxed local minimum), at a fixed charge and spin. As for diffusion in equilibrium, the path needn't pass through that form, though a guest that starts there has to get out of it first. The guest may take a host atom's site while that atom stays beside it (within 3.3 Å for the lowest form, unless the path has a lower one, and about 4.7 Å on the way, or 0.3 Å more in the larger cell). It leaves out the energy to form the defect, and any trapping at others.", "method": "Plane-wave PAW DFT in our DFT code, on the host's r²SCAN lattice, with the supercell fixed and all atoms free. Forms were relaxed from many starts and joined by climbing-image elastic bands, in r²SCAN at 420 eV, in 64 sites with 2×2×2 k-points. The search then went on from its low forms and hops in 216 sites with one mean-value k-point. In all it took 36 relaxations and 7 bands in r²SCAN. r²SCAN's barrier is from single points on the deciding structures, at 520 eV with 2×2×2 k-points. HSE06's adds to each of those the change from r²SCAN to HSE06 in the 64-site cell, where both relaxed the forms and the bands. HSE06 had no search of its own. The barrier has no spin polarisation. Single points at 420 eV, with the searches' k-points, then tested the lowest form and the highest saddle against r²SCAN's triplet and, if that lay under 2.5 eV above, against a start with opposite spins. Warnings about magnetism can come from those. A charged cell has a uniform background, and no correction, which would nearly cancel in a barrier. There is no zero-point, thermal, spin–orbit or added dispersion term.", "known_errors": "Against measured barriers of interstitials, r²SCAN missed 13 in covalent semiconductors, mostly silicon, by 0.11 eV on average (at worst 0.75 too low); 5 of H, Li and He in TiO₂, SnO₂ and In₂O₃ by 0.42 eV on average (at worst 1.15 too low); and 10 loosely measured ones, most in nitrides, by 0.43 eV on average (at worst 1.15 too low). HSE06 did about as well. None was of a halogen or in HfO₂, ZrO₂ or Al₂O₃, and a measured barrier can include trapping or be along a harder direction. The search can miss a lower form or path. A second one, with other random starts and twice the effort, moved 3 of 97 barriers by over 0.1 eV. VASP, on the same structures, came within 0.02 eV of 18 r²SCAN barriers of closed-shell defects in hosts with a gap, on average, and 0.11 at worst.", "migration_barrier_eV": {"r2SCAN": 1.36, "HSE06": 1.31}, "r2SCAN_barrier_is_for_travel": "in all three dimensions", "directions": {"about": "These are r²SCAN's as relaxed, and those by extent count from form A. Directions and planes are in the conventional cell, and stand for their equivalents, which together may span more dimensions than one path does. All but the lowest had a lighter search, and so are upper bounds.", "r2SCAN_barriers_by_extent_of_travel_eV": {"in all three dimensions": 1.36}}, "path": {"about": "Structures and energies here are r²SCAN's as relaxed, before the final single points, and energies count from form A. A letter stands for all of a form's copies by symmetry, and a hop may be taken either way. Up to five of the lowest forms are listed, with those on the path. Other atoms than those named may lie well off their sites.", "forms": {"A": {"r2SCAN_energy_eV": 0.0, "is": "F between the sites. Nearest to the guest are 4 Zn at 2.17 Å."}}, "hops": [{"hop": 1, "between": ["A", "A"], "largest_moves": "F by 3.8 Å", "r2SCAN_energies_along_it_eV": [0.0, 0.35, 1.11, 1.36, 1.18, 0.78, 0.23, 0.0], "is_the_highest": true}], "a_sequence_of_hops_that_repeats": [1], "at_the_highest_saddle": "Nearest to the guest are 1 Zn at 2.04 Å and 2 S at 2.51 Å."}, "r2SCAN_as_relaxed_by_sites_in_the_supercell_eV": {"64": 1.41, "216": 1.36, "64, for the larger cell's form and saddle": 1.41}, "structures": {"about": "The cells are the host's r²SCAN ones. The atoms are those within 4.5 Å of the guest, in Å from it, as r²SCAN relaxed them. The saddle needn't lie beside the lowest form.", "space_group": "F-43m (216)", "conventional_cell_ang": [[5.389, 0.0, 0.0], [0.0, 5.389, 0.0], [0.0, 0.0, 5.389]], "supercell_ang": [[0.0, -16.167, 0.0], [-16.167, 0.0, 0.0], [0.0, 0.0, -16.167]], "lowest_form": ["F 0.00 0.00 0.00", "Zn -1.25 1.25 -1.25", "Zn 1.25 1.25 1.25", "Zn -1.25 -1.25 1.25", "Zn 1.25 -1.25 -1.25", "S 0.00 2.83 0.00", "S -2.83 0.00 0.00", "S 0.00 0.00 -2.83", "S 0.00 0.00 2.83", "S 0.00 -2.83 0.00", "S 2.83 0.00 0.00"], "highest_saddle": ["F 0.00 0.00 0.00", "Zn 0.00 2.04 0.00", "S -1.60 1.11 1.59", "S 1.59 1.11 -1.60", "Zn 2.58 -0.34 -0.06", "Zn -0.06 -0.34 2.58", "Zn 0.06 -0.34 -2.59", "Zn -2.59 -0.34 0.06", "S 1.40 -1.79 1.40", "S -1.40 -1.79 -1.40", "Zn 0.00 -3.02 0.00", "S 1.31 3.58 1.31", "S -1.31 3.58 -1.31", "S 4.02 0.95 1.33", "S 1.33 0.95 4.02", "S -1.33 0.95 -4.02", "S -4.02 0.95 -1.33", "Zn 2.68 2.30 2.68", "Zn -2.69 2.30 -2.69"]}, "warnings_in_any_run_including_those_set_aside": {"cutoff_below_recommended": "The cutoff of 420 eV is below the recommended 500 eV.", "lost_moment": "An atom or the cell lost its initial magnetic moment."}, "run_times": ["a first look at one charge, with several r²SCAN relaxations side by side, in our DFT code (65 atoms): 481 s on 16 vCPUs (AMD EPYC).", "a stretch of the search, which is many r²SCAN relaxations and elastic bands, in our DFT code, 2 runs (65 to 217 atoms): 1,712 to 1,863 s each on 16 vCPUs (AMD EPYC).", "r²SCAN single point, in our DFT code, 2 runs (65 atoms): 38 to 47 s each on 16 vCPUs (AMD EPYC).", "r²SCAN single point, at the higher cutoff and on the finer mesh, in our DFT code, 2 runs (217 atoms): 302 to 322 s each on 16 vCPUs (AMD EPYC).", "relaxations in r²SCAN and then in HSE06, in our DFT code (65 atoms): 171 s on 16 vCPUs (AMD EPYC).", "elastic bands in r²SCAN and then in HSE06, with their ends' relaxations, in our DFT code (65 atoms): 651 s on 16 vCPUs (AMD EPYC).", "HSE06 single point, in our DFT code (65 atoms): 135 s on 16 vCPUs (AMD EPYC).", "r²SCAN single points that test a closed shell against spin-polarised states, in our DFT code, 3 runs (65 to 217 atoms): 113 to 361 s each on 16 vCPUs (AMD EPYC)."]}